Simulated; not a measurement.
{"material": "amorphous SiO₂/largely crystalline HfO₂ with an oxide layer of 75% Ga and 25% Sn", "family": "dipole layers between amorphous silica and largely crystalline hafnia", "design": {"dopant": "Ga", "codopant": "Sn", "share": 25}, "added_cations_1e14_per_cm2": {"Ga": 5.44, "Sn": 1.81}, "method": "Learned potentials made this structure. NEP89 quenched the two films, and PET-MAD relaxed them, and then, with every mass set to 25 u, melted the middle of the stack at 5000 K, held it at 3200 K for 4.5 ps, cooled it to 1400 K in 9 ps and then to 100 K, and relaxed it. r²SCAN at 500 eV (PAW, Γ point, dipole correction) then relaxed it for up to 12 steps, towards 0.12 eV/Å. Atoms tagged 0 stayed where the potentials put them, and those tagged 2 moved as one body. The undoped stacks' and crystalline oxides' values were calculated beforehand in the DFT code, with the same PAW files. A threshold shift is the vacuum step of a blank, which is the same stack with a layer of HfO₂, less this stack's.", "check_against_measurements": "This method missed its check: for six elements, differences between mean shifts were 0.32 V off, where 0.25 was allowed and predicting no change gives 0.44. That supports a large change's direction, and not its size. The other quantities are unchecked. No measured shift was compared for Ga. No measured shift was compared for Sn.", "limits": "There is no silicon channel, gate metal or fixed charge, and the layer was put at the interface by hand. The potentials have no explicit long-range electrostatics. PET-MAD's energies favour large dipoles more than r²SCAN's do, so it probably exaggerates differences between layers. The slab's free faces can set its gap. The melt's height is fixed by an assumed volume for each oxide, which the added thickness mostly repeats.", "note": "This is one small glass. Its step scatters from glass to glass by 0.6 to 1.2 V, depending on the layer, so only the mean of many is a prediction. A state's shares are as the DFT code divides it among the atoms, and another division would give other shares.", "zero_of_the_shifts": "The blank only adds HfO₂ to HfO₂, which should shift nothing, yet its vacuum step lies 0.26 ± 0.05 V from that of the stack with no layer, for an unknown cause. So the zero of these shifts is unsure by about that much, and those from the blank were mostly more negative than the measured ones.", "threshold_shift_of_all_cells_V": {"mean": 0.078, "standard_error": 0.067, "cells": 119, "mean_from_the_stack_with_no_layer": 0.344}, "r2SCAN": {"vacuum_step_hafnia_less_silica_eV": -2.538, "slab_gap_eV": 2.575, "highest_filled_state_shares": {"O": 0.96, "Si": 0.03, "Hf": 0.0, "Sn": 0.0, "Ga": 0.01}, "lowest_empty_state_shares": {"O": 0.55, "Si": 0.02, "Hf": 0.08, "Sn": 0.3, "Ga": 0.06}, "threshold_shift_V": 0.911, "largest_force_left_eV_per_angstrom": 0.093, "dopants": {"Ga": {"effective_coordination_number": 4.11, "oxygen_bond_angstrom": 1.876, "share_of_its_oxygens_on_Si": 0.48, "share_of_its_oxygens_on_Hf": 0.43}, "Sn": {"effective_coordination_number": 4.73, "oxygen_bond_angstrom": 2.008, "share_of_its_oxygens_on_Si": 0.3, "share_of_its_oxygens_on_Hf": 0.5}}, "Si_O_Si_bridges": 40, "oxygens_on_one_Si": 16, "O_O_bonds": 0}, "structure_from_the_learned_potentials": {"cell_angstrom": [10.5, 10.5, 29.0], "elements": "O O O Si O Si Si Si O O O O O O Si O Si Si O O O O O O Si O Si O O Si Si Si O Si O O O Si Si O O O O O O O O Si O O O Si O Si O O O O O O Si O Si O Si O Si O Si O Si O O O O O O O Hf O O O O O O Hf Hf Hf O Hf O Hf O O Hf O O O O O O O O O O Hf O O Hf O O O O Hf O Hf Hf O O O O Hf O Hf O O Hf O O O Hf Hf O O Hf Hf Hf Hf O Hf Hf O O Hf Sn Ga O O O O O O Ga Ga O O O Sn Ga Ga Ga O O O O", "tags": "101000111111111001111000110001010101111100111011101011100000001001110000112112112122122211111222121211211222112211112222212112211111212222212221111111111111111111111", "positions_angstrom": [[5.916, 8.396, 12.365], [4.009, 0.845, 5.877], [0.102, 2.688, 10.212], [4.506, 9.771, 5.992], [3.148, 3.468, 6.344], [2.521, 4.906, 6.941], [3.279, 5.152, 9.933], [9.234, 2.956, 9.37], [4.428, 10.419, 12.217], [9.572, 4.979, 13.824], [7.398, 6.533, 13.748], [9.703, 0.355, 12.148], [2.088, 6.099, 10.497], [8.56, 8.444, 12.483], [5.085, 3.919, 13.858], [4.399, 2.02, 8.237], [7.486, 9.611, 6.183], [4.007, 2.157, 9.841], [10.332, 2.456, 13.541], [3.051, 0.898, 10.254], [7.188, 0.088, 11.797], [7.993, 0.663, 6.042], [10.472, 0.589, 6.427], [8.596, 8.468, 5.769], [5.767, 9.827, 11.573], [0.336, 7.929, 10.358], [9.773, 7.464, 6.325], [3.448, 8.718, 5.281], [9.188, 4.302, 8.454], [0.124, 3.861, 14.417], [3.411, 1.947, 6.94], [7.234, 7.469, 12.427], [0.634, 7.739, 5.435], [2.727, 5.265, 14.865], [2.069, 1.305, 7.598], [1.864, 0.324, 12.553], [1.28, 7.316, 12.696], [8.6, 9.809, 11.574], [1.672, 7.535, 11.165], [6.499, 4.718, 9.527], [2.666, 6.396, 6.233], [0.243, 10.16, 8.822], [8.746, 9.289, 10.027], [3.218, 3.556, 10.249], [1.638, 4.312, 14.085], [9.349, 5.873, 6.252], [5.666, 9.732, 9.959], [2.955, 10.359, 11.501], [2.7, 8.805, 10.997], [8.902, 1.745, 8.32], [5.395, 2.114, 10.631], [9.834, 4.478, 6.966], [4.554, 5.867, 10.643], [8.617, 6.001, 14.658], [8.259, 2.894, 10.745], [1.863, 9.152, 7.121], [10.144, 7.732, 7.902], [6.03, 9.548, 5.41], [9.42, 3.087, 6.161], [0.948, 4.583, 7.115], [9.185, 1.55, 6.72], [3.348, 5.159, 8.298], [6.002, 6.188, 9.967], [7.209, 9.273, 7.746], [2.166, 7.961, 6.007], [3.112, 4.257, 16.176], [10.079, 8.742, 9.226], [5.736, 3.612, 15.399], [1.078, 0.036, 7.482], [4.611, 9.432, 7.59], [5.838, 8.989, 8.544], [5.655, 7.423, 8.933], [9.276, 0.693, 16.318], [1.672, 1.31, 15.297], [1.704, 4.285, 23.667], [8.306, 7.879, 19.935], [0.493, 2.444, 18.147], [4.143, 0.776, 23.717], [3.343, 2.118, 15.582], [6.241, 4.226, 20.136], [1.74, 2.538, 21.71], [3.427, 6.157, 18.073], [1.703, 0.785, 23.663], [6.956, 7.779, 23.668], [3.283, 9.646, 18.089], [5.581, 4.279, 22.194], [0.333, 4.282, 22.191], [8.249, 6.028, 23.291], [0.554, 4.295, 19.94], [4.521, 0.809, 18.378], [5.778, 7.703, 19.786], [1.988, 6.081, 19.59], [4.052, 2.66, 13.84], [4.146, 4.278, 23.718], [5.581, 0.777, 22.195], [9.394, 0.781, 23.719], [4.758, 8.041, 16.262], [1.742, 9.53, 21.709], [0.66, 6.131, 18.008], [9.397, 4.28, 23.717], [0.572, 0.784, 20.074], [0.55, 7.728, 20.103], [9.712, 2.533, 21.901], [3.221, 2.357, 17.814], [8.244, 0.78, 19.348], [8.247, 9.528, 23.293], [9.717, 9.533, 21.904], [4.464, 2.528, 21.904], [7.201, 9.538, 19.512], [3.102, 4.22, 19.652], [6.991, 6.03, 21.708], [9.715, 6.03, 21.898], [3.003, 7.845, 19.836], [4.165, 4.29, 17.955], [8.735, 5.759, 18.642], [7.021, 6.037, 19.608], [8.246, 2.53, 23.294], [4.466, 9.527, 21.901], [6.992, 9.524, 21.71], [6.956, 4.282, 23.664], [1.705, 7.779, 23.661], [9.878, 0.765, 18.163], [1.742, 6.027, 21.705], [10.12, 4.318, 17.943], [0.4, 9.473, 18.206], [4.466, 6.028, 21.901], [0.33, 0.783, 22.194], [5.831, 0.813, 20.036], [8.452, 8.847, 17.58], [4.13, 5.268, 14.029], [1.908, 9.578, 19.62], [1.894, 2.481, 19.617], [9.397, 7.778, 23.714], [3.098, 0.84, 19.881], [0.333, 7.779, 22.189], [5.584, 7.777, 22.194], [2.997, 6.027, 23.29], [2.996, 2.529, 23.292], [4.146, 7.777, 23.718], [9.763, 7.616, 18.556], [2.997, 9.526, 23.292], [6.989, 2.528, 21.711], [6.953, 0.778, 23.664], [4.384, 7.95, 18.171], [6.999, 3.939, 16.85], [9.806, 2.154, 11.756], [9.542, 7.3, 15.159], [5.881, 9.699, 18.002], [10.401, 3.845, 16.017], [7.078, 9.596, 14.932], [4.629, 0.672, 16.209], [5.757, 2.659, 18.06], [6.468, 3.516, 10.944], [0.742, 0.611, 13.899], [0.168, 9.453, 14.624], [5.962, 5.401, 17.865], [8.321, 3.198, 18.19], [8.871, 9.372, 15.619], [0.807, 7.669, 14.362], [6.983, 2.442, 19.656], [5.601, 9.587, 15.938], [6.175, 4.012, 12.706], [2.031, 6.654, 15.284], [8.139, 5.308, 16.028], [7.154, 6.624, 11.058]]}, "structure_after_r2SCAN": {"cell_angstrom": [10.5, 10.5, 29.0], "elements": "O O O Si O Si Si Si O O O O O O Si O Si Si O O O O O O Si O Si O O Si Si Si O Si O O O Si Si O O O O O O O O Si O O O Si O Si O O O O O O Si O Si O Si O Si O Si O Si O O O O O O O Hf O O O O O O Hf Hf Hf O Hf O Hf O O Hf O O O O O O O O O O Hf O O Hf O O O O Hf O Hf Hf O O O O Hf O Hf O O Hf O O O Hf Hf O O Hf Hf Hf Hf O Hf Hf O O Hf Sn Ga O O O O O O Ga Ga O O O Sn Ga Ga Ga O O O O", "tags": "101000111111111001111000110001010101111100111011101011100000001001110000112112112122122211111222121211211222112211112222212112211111212222212221111111111111111111111", "positions_angstrom": [[5.964, 8.328, 12.318], [4.009, 0.845, 5.877], [0.18, 2.649, 10.114], [4.506, 9.771, 5.992], [3.148, 3.468, 6.344], [2.521, 4.906, 6.941], [3.31, 5.1, 9.919], [9.29, 2.951, 9.327], [4.462, 10.338, 12.218], [9.718, 4.971, 13.527], [7.468, 6.451, 13.668], [9.738, 0.298, 12.132], [2.104, 6.034, 10.453], [8.613, 8.381, 12.459], [5.152, 3.854, 13.642], [4.399, 2.02, 8.237], [7.486, 9.611, 6.183], [4.051, 2.125, 9.833], [10.438, 2.422, 13.338], [3.131, 0.837, 10.215], [7.232, 0.033, 11.802], [7.993, 0.663, 6.042], [10.472, 0.589, 6.427], [8.596, 8.468, 5.769], [5.812, 9.779, 11.56], [0.406, 7.941, 10.338], [9.773, 7.464, 6.325], [3.448, 8.718, 5.281], [9.188, 4.302, 8.454], [0.283, 3.849, 14.089], [3.411, 1.947, 6.94], [7.282, 7.402, 12.361], [0.634, 7.739, 5.435], [2.822, 5.182, 14.607], [2.069, 1.305, 7.598], [1.877, 0.145, 12.408], [1.424, 7.281, 12.62], [8.63, 9.748, 11.552], [1.758, 7.493, 11.081], [6.519, 4.704, 9.429], [2.666, 6.396, 6.233], [0.243, 10.16, 8.822], [8.765, 9.236, 10.018], [3.256, 3.512, 10.251], [1.769, 4.323, 13.692], [9.349, 5.873, 6.252], [5.691, 9.737, 9.955], [3.03, 10.254, 11.408], [2.838, 8.71, 10.866], [8.902, 1.745, 8.32], [5.449, 2.089, 10.608], [9.834, 4.478, 6.966], [4.595, 5.809, 10.626], [8.735, 5.862, 14.458], [8.329, 2.87, 10.7], [1.863, 9.152, 7.121], [10.144, 7.732, 7.902], [6.03, 9.548, 5.41], [9.42, 3.087, 6.161], [0.948, 4.583, 7.115], [9.185, 1.55, 6.72], [3.348, 5.159, 8.298], [6.02, 6.159, 9.914], [7.209, 9.273, 7.746], [2.166, 7.961, 6.007], [3.142, 4.085, 15.852], [10.111, 8.728, 9.214], [5.708, 3.469, 15.214], [1.078, 0.036, 7.482], [4.611, 9.432, 7.59], [5.838, 8.989, 8.544], [5.655, 7.423, 8.933], [9.297, 0.564, 15.992], [1.716, 1.178, 15.043], [1.862, 4.06, 23.268], [8.449, 7.656, 19.574], [0.634, 2.246, 17.764], [4.301, 0.55, 23.318], [3.414, 1.948, 15.228], [6.375, 3.999, 19.748], [1.897, 2.313, 21.312], [3.611, 5.94, 17.713], [1.861, 0.559, 23.265], [7.113, 7.554, 23.269], [3.377, 9.434, 17.672], [5.738, 4.054, 21.795], [0.49, 4.056, 21.793], [8.406, 5.803, 22.893], [0.708, 4.079, 19.564], [4.644, 0.589, 17.986], [5.92, 7.486, 19.387], [2.147, 5.867, 19.194], [4.109, 2.613, 13.523], [4.303, 4.052, 23.319], [5.738, 0.552, 21.796], [9.551, 0.555, 23.321], [4.857, 7.81, 15.857], [1.899, 9.304, 21.311], [0.803, 5.932, 17.66], [9.554, 4.054, 23.318], [0.711, 0.572, 19.68], [0.693, 7.529, 19.706], [9.87, 2.307, 21.503], [3.374, 2.158, 17.426], [8.376, 0.567, 19.011], [8.405, 9.302, 22.894], [9.875, 9.308, 21.505], [4.622, 2.302, 21.505], [7.334, 9.304, 19.096], [3.25, 4.003, 19.245], [7.148, 5.805, 21.309], [9.873, 5.805, 21.499], [3.142, 7.647, 19.433], [4.322, 4.087, 17.54], [8.878, 5.558, 18.282], [7.159, 5.822, 19.219], [8.404, 2.304, 22.896], [4.623, 9.301, 21.503], [7.149, 9.299, 21.312], [7.113, 4.056, 23.265], [1.863, 7.553, 23.262], [9.99, 0.597, 17.808], [1.899, 5.801, 21.306], [10.253, 4.13, 17.59], [0.493, 9.283, 17.808], [4.623, 5.802, 21.502], [0.487, 0.558, 21.795], [5.956, 0.575, 19.651], [8.516, 8.7, 17.297], [4.252, 5.226, 13.829], [2.025, 9.368, 19.206], [2.047, 2.279, 19.214], [9.555, 7.552, 23.315], [3.23, 0.624, 19.481], [0.49, 7.554, 21.79], [5.741, 7.552, 21.796], [3.154, 5.802, 22.891], [3.153, 2.304, 22.894], [4.303, 7.552, 23.319], [9.89, 7.416, 18.183], [3.154, 9.301, 22.893], [7.147, 2.303, 21.312], [7.11, 0.553, 23.265], [4.507, 7.758, 17.774], [7.137, 3.647, 16.531], [9.862, 2.083, 11.621], [9.626, 7.135, 15.09], [5.966, 9.474, 17.614], [10.65, 3.782, 15.686], [7.146, 9.476, 14.624], [4.699, 0.475, 15.813], [5.924, 2.393, 17.719], [6.542, 3.488, 10.824], [0.714, 0.479, 13.696], [0.229, 9.308, 14.468], [6.144, 5.172, 17.495], [8.485, 2.958, 17.858], [8.903, 9.222, 15.34], [0.908, 7.564, 14.266], [7.121, 2.197, 19.294], [5.612, 9.387, 15.514], [6.335, 3.97, 12.596], [2.135, 6.535, 15.144], [8.314, 4.97, 15.727], [7.203, 6.579, 10.987]]}, "run_times": ["melt and quench of 2 cells with the learned potential PET-MAD, 64 runs (165 atoms): 4,170 to 7,216 s each on 4 vCPUs (AMD EPYC).", "r²SCAN relaxation, 128 runs (165 atoms): 129 to 1,462 s each on 16 vCPUs (AMD EPYC, Intel Xeon).", "HSE06 single point, 4 runs (165 atoms): 573 to 1,313 s each on 16 vCPUs (AMD EPYC, Intel Xeon)."]}